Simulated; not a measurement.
{"molecule": "SiCpH3", "what": "The cross section and rate for the ionisation of (cyclopentadienyl)silane by electrons, with its polarisability, in the gas", "formula": "C5H8Si", "ligands": {"Cp": "cyclopentadienyl"}, "about": "Each species is calculated as one molecule in vacuum, in its lowest form found. Molecules are chosen to fill series, and some have never been made.", "series": ["The ions of MCpH3, in the gas", "The ions of SiH3X, in the gas", "The ions of SiCpX3, in the gas", "The ions of SiCpHₙ, in the gas"], "method": {"structure": "The lowest form found of the neutral, a singlet, from starts that the learned potential OrbMol-v2 proposed. It was relaxed in ωB97X-D3(BJ), in PySCF.", "cross_section": "The binary-encounter-Bethe (BEB) model of Kim and Rudd (Phys. Rev. A 50, 3954), a formula with no fitted constant, on the binding and kinetic energies of Hartree–Fock orbitals from PySCF 2.15.1. Those are in def2-TZVP. The level with the largest share (100%) of the orbital that ωB97X-D3(BJ)'s ion lacks is moved to ωB97M-V's vertical ionisation energy, as is any that lies above that, and the others keep Hartree–Fock's energies, which are often too deep. The rates depend strongly on those levels, so they're rougher than the peak. It's the total over all the ions that a collision gives, but leaves out excitation followed by autoionisation. Orbitals of like energies are listed together. Atoms beyond Ne have that basis uncontracted, and SBKJC core potentials, after Huo and Kim (Chem. Phys. Lett. 319, 576). Ionisation from those cores is left out.", "on_G₀W₀'s_levels": "The same sum, on ωB97X-D3(BJ)'s orbitals in that basis, with their binding energies from PySCF's G₀W₀ (density-fitted, by analytic continuation), and with no level moved. Each estimates a band of the photoelectron spectrum, without spin–orbit coupling, though beyond about 20 eV a real band often breaks up into satellites. Levels that DFT puts deeper than 40 eV only keep DFT's energies, and are marked so. A level's make-up is Löwdin's, in the free atoms' orbitals.", "dipole_and_polarisability": "ωB97M-V without its VV10 term, in PySCF, with all electrons in x2c-TZVPPall and diffuse functions. The polarisability is the electronic part alone, from the dipole in small static fields."}, "checks_against_measurements": ["On 13 measured peak cross sections of main-group molecules (etchants, CO2 and halides of Si, Ga, Ge and Sn), BEB on Hartree–Fock's levels is off by a mean of 1.54 Å² (20.6%), and it misses the limits that were set beforehand (20% in values, 50% in their differences, and 85% of those with the right sign). Its mean signed error is -9.8%, and its largest is 3.71 Å². Its differences between related molecules are 38% off, and 10 of the 11 that are clearly not zero have the right sign. On those 13, BEB on G₀W₀'s levels is off by 22.7%, and misses the limits too. On 7 more (alcohols, oxides of nitrogen and C2H2), which are too few to judge, the two are off by 12.5% and 20.6%, or 16.1% and 19.5% with a rough value for SiMe4.", "The rates, and the cross sections away from the peak, aren't checked.", "On 240 measured photoelectron bands up to 20 eV, of 50 small closed-shell molecules with no metal (matched in order), G₀W₀ is off by a mean of 0.24 eV (1.6%) and at most 1.0 eV, which passes the limit of 3% that was set beforehand. On 58 measured first bands of closed shells, many with heavy atoms, G₀W₀ is off by a mean of 0.15 eV (1.3%) and at most 0.5 eV, which passes the limit of 3% that was set beforehand. Radicals' aren't checked.", "On 16 measured polarisabilities (of hydrides, halides, three metallocenes and OsO4), ωB97M-V is off by a mean of 0.31 Å³ (3.6%), which passes the limit of 6% that was set beforehand, as do its trends. It had no case like this one, so this counts as unchecked."], "vertical_ionisation_energy_eV": {"ωB97M-V": 8.47, "PBE0-D3(BJ)": 8.39, "r²SCAN-D4": 8.33, "B2GP-PLYP-D3(BJ)": 8.51, "CCSD(T)": 8.68}, "Hartree–Fock_orbitals_[binding_eV,kinetic_eV,electrons]": [[8.5, 28.9, 2, "moved to the ionisation energy"], [10.4, 27.4, 2], [12.8, 19.1, 2], [12.9, 16.7, 2], [13.4, 29.6, 2], [14.2, 31.2, 2], [14.3, 36.1, 2], [15.3, 34.9, 2], [15.4, 26.8, 2], [18.7, 21.3, 2], [19.3, 20.5, 2], [19.9, 34.7, 2], [20.6, 32.0, 2], [26.1, 37.9, 2], [26.3, 42.5, 2], [31.5, 37.8, 2], [305.6, 435.9, 10]], "BEB_cross_section_Å²": {"10 eV": 0.326, "12 eV": 0.955, "15 eV": 2.44, "20 eV": 5.69, "30 eV": 10.6, "50 eV": 14.4, "70 eV": 15.0, "100 eV": 14.4, "200 eV": 11.2, "500 eV": 6.47, "1000 eV": 3.9}, "its_peak": {"eV": 70, "Å²": 15.0}, "BEB_rate_coefficient_for_Maxwellian_electrons_m³_per_s": {"kT = 2 eV": {"value": 5.2e-16, "with_the_methods'_highest_and_lowest_ionisation_energies": [4.8e-16, 5.6e-16]}, "kT = 3 eV": {"value": 3.6e-15, "with_the_methods'_highest_and_lowest_ionisation_energies": [3.4e-15, 3.8e-15]}, "kT = 5 eV": {"value": 2.2e-14, "with_the_methods'_highest_and_lowest_ionisation_energies": [2.1e-14, 2.2e-14]}, "kT = 10 eV": {"value": 1.1e-13, "with_the_methods'_highest_and_lowest_ionisation_energies": [1.1e-13, 1.1e-13]}}, "on_G₀W₀'s_levels": {"G₀W₀_levels_[binding_eV,kinetic_eV,electrons,make-up]": [[8.6, 30.8, 2, "97% C 2p"], [10.1, 28.7, 2, "79% C 2p"], [12.2, 20.8, 2, "50% H 1s, 28% Si 3p"], [12.4, 18.2, 2, "57% H 1s, 30% Si 3p"], [12.5, 30.6, 2, "70% C 2p"], [13.1, 36.8, 2, "78% C 2p"], [13.2, 30.3, 2, "61% C 2p, 27% H 1s"], [14.0, 35.9, 2, "70% C 2p, 26% H 1s"], [14.2, 26.0, 2, "63% C 2p, 21% H 1s"], [17.2, 23.7, 2, "50% C 2p, 32% H 1s"], [17.6, 23.8, 2, "39% C 2p, 31% H 1s"], [17.9, 35.5, 2, "50% C 2p, 23% C 2s"], [18.5, 28.0, 2, "36% C 2p, 25% H 1s"], [22.5, 38.2, 2, "51% C 2s, 28% C 2p"], [22.6, 43.1, 2, "56% C 2s, 29% C 2p"], [26.7, 38.3, 2, "66% C 2s, 21% C 2p"], [279.7, 435.4, 10, "99% C 1s", "DFT's"]], "BEB_cross_section_Å²": {"10 eV": 0.269, "12 eV": 0.918, "15 eV": 2.9, "20 eV": 6.67, "30 eV": 12.1, "50 eV": 16.1, "70 eV": 16.7, "100 eV": 15.9, "200 eV": 12.3, "500 eV": 7.04, "1000 eV": 4.23}, "its_peak": {"eV": 68, "Å²": 16.7}, "BEB_rate_coefficient_for_Maxwellian_electrons_m³_per_s": {"kT = 2 eV": 5.5e-16, "kT = 3 eV": 4e-15, "kT = 5 eV": 2.5e-14, "kT = 10 eV": 1.2e-13}, "agreement": "Its first level, at 8.62 eV, is 2% above ωB97M-V's vertical ionisation energy. Its peak is 11% above that on Hartree–Fock's levels, and its rate at kT = 3 eV is 11% above theirs."}, "in_ωB97M-V": {"dipole_moment_D": 0.36, "mean_polarisability_Å³": 12.6}, "atoms_in_ωB97X-D3(BJ)_Å": "Si 0.000 0.000 0.000; C -2.147 1.551 0.566; C -1.823 0.095 0.508; C -2.593 -0.394 -0.673; C -3.185 0.666 -1.281; C -2.908 1.875 -0.511; H -1.772 2.233 1.332; H -1.941 -0.474 1.444; H -2.614 -1.435 -1.003; H -3.767 0.633 -2.205; H -3.257 2.876 -0.773; H 0.399 -1.420 -0.197; H 0.189 0.758 -1.259; H 0.857 0.574 1.072", "run_times": ["ωB97X-D3(BJ) relaxations of a neutral species, with its vibrations, and its single points in four functionals and with spin–orbit coupling, and its ions at that structure, its Hartree–Fock orbitals and its dipole in small fields, in PySCF (14 atoms): 221 s on 8 vCPUs (AMD EPYC).", "ωB97X-D3(BJ) single points of a neutral and its cation, with the neutral's Hartree–Fock orbitals and G0W0 levels, in PySCF (14 atoms): 93 s on 4 vCPUs (AMD EPYC)."]}